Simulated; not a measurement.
{"formula": "DyCuGe", "space_group": "P6_3mc", "property": "surface energy and work function", "of": {"face": "(1 0 -1 0)", "termination": "half a plane of Dy, with CuGe at 1.22 Å beneath it as cut"}, "method": {"name": "r²SCAN on a slab", "program": "our DFT code", "known_error": "In our r²SCAN tests, work functions were 0.2 eV too low on average and up to 0.7 (37 faces of 16 crystals), and five elements' mean surface energies within 21% of measurement; compounds' are untested."}, "notes": ["The surface stress is rough: in our test on one face of a metal, it went from 0.8 to 1.9 N/m with the mesh and the thickness.", "The cut leaves half of one plane on each side, and a face that ends in a whole plane can have very different values.", "The cut breaks 19.5 Dy–Cu (2.93 to 3.16 Å), 19.5 Dy–Ge (2.95 to 3.14 Å), 6.5 Cu–Ge (2.46 Å) and 6.5 Dy–Dy (3.65 Å) bonds per nm², for the two new faces together.", "The slab is bare and stoichiometric. A learned potential (PET-OMat) chose its cut and starting positions, from which r²SCAN relaxed it. A reconstruction may have been missed, and no other thickness was tried.", "The remaining notes are on the crystal's structure and ground state.", "Dy is calculated as trivalent, with its 4f electrons held in the core, so their moment and levels are left out. Its PAW file is pslibrary's, regenerated with an added f projector that was set by agreement with VASP."], "structure": {"cell": {"a": 4.212, "c": 7.305}, "sites": [["Dy", "2a", 0, 0, 0], ["Cu", "2b", "1/3", "2/3", 0.2231], ["Ge", "2b", "1/3", "2/3", 0.7708]], "relaxed_in": "r²SCAN", "starting_structure": "a calculated one from the Materials Project", "slab": {"atoms": 24, "thickness_A": 14.6, "surface_cell": {"a": 4.21, "b": 7.3, "gamma": 90.0}}}, "values": {"surface_energy_J_per_m2": 1.81, "work_function_eV": 2.3, "tensile_surface_stress_averaged_over_directions_N_per_m": -0.4, "outer_atoms_move_out_from_slab_middle_A": {"Dy": -0.28}}, "ground_state": {"method": "r²SCAN", "program": "our DFT code", "energy_above_hull_meV_per_atom": 0, "magnetic_order_without_4f_moments": "none"}, "notes_on_the_results": {"notes": ["Another cut of this face gives 1.83 J/m²."]}, "run_times": {"this_property": ["The learned potential PET-OMat, first guess at the structure, which DFT may not use (6 atoms): 12 s on 4 vCPUs (AMD EPYC).", "The learned potential PET-OMat, screening and relaxations of candidate slabs, 3 runs (at most 112 atoms): from 41 s (1 face) to 4.4 min (13 faces) on 16 vCPUs (AMD EPYC), summing to 5.9 min.", "Our DFT code, r²SCAN relaxation in a fixed cell, 5 runs (cell with vacuum): from 17 s (12 atoms, 81 k-points, 6 steps) to 2.3 min (30 atoms, 36 k-points, 10 steps) on 16 vCPUs (AMD EPYC), summing to 5.0 min.", "Our DFT code, r²SCAN single point, 5 runs: from 30 s (12 atoms, 936 k-points) to 2.0 min (24 atoms, 104 k-points, cell with vacuum) on 16 vCPUs, summing to 5.3 min.", "Our DFT code, r²SCAN single point, 4 runs: from 21 s (6 atoms, 1,521 k-points) to 86 s (6 atoms, 1,872 k-points) on 4 vCPUs (AMD EPYC), summing to 4.2 min.", "Together these used 4.6 vCPU-hours.", "These runs were for 5 cuts of its faces together."]}}